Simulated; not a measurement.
{"step": "Si2H6* → SiH3SiH2* + H*", "covered_by": "tmm*, 2 in the cell, or 2.1 a nm²", "abbreviations": {"tmm": "trimethylenemethane, C4H6"}, "face": "CsCl-type RuSi(110)", "about": "Part of a network of reactions for the thermal atomic layer deposition of RuSi on itself. The slab was cut from the crystal at rev-vdW-DF2's lattice (a = 2.931 Å), and is 6.3 Å thick, with its lowest 50% of atoms held and Ru and Si outermost. In rev-vdW-DF2 it had the lowest surface energy of 8 endings of 5 low-index faces that aren't polar, each in its smallest cell, at chemical potentials midway between those of the film's equilibria with its two neighbouring solids. In rev-vdW-DF2's tests of this slab with Cl, CO and an adatom, a finer k-mesh than the energies' moved an energy of adsorption by up to 0.03 eV (1.5%), a wider cell (where the site was the same) by 0.02 eV (1.1%), and more held layers by 0.04 eV (2.2%), where the percentages are of those energies' mean size. The film is taken to be this form of the crystal, though it may grow in another, or be amorphous.", "method": "Plane-wave PAW DFT in our DFT code. rev-vdW-DF2 made the structures and vibrations, from starts that learned potentials proposed, and r²SCAN+rVV10, optB88-vdW and RPBE are single points on those structures. optB88-vdW is close kin to rev-vdW-DF2, so their agreement shows little. RPBE has no dispersion, so it binds large fragments too weakly, to the slab and to each other. A star marks what is adsorbed. Energies are electronic, with no zero-point energy unless they say so. PET-MAD ran with D3 dispersion. The slab is Ru32Si32, with its lowest 32 atoms held, in a cell of 0.97 nm² by 22.5 Å, with a dipole correction. Its k-mesh is 2×2 shifted for structures and 3×3 for energies, which are extrapolated from a Gaussian smearing of 0.2 eV. Each energy had a search for lower electronic states. rev-vdW-DF2's also tested for a magnet, and the other methods have spin only where it found one. In a bond or a structure the slab's atoms are marked (s) and the layer's (l), and z is from the slab's highest atom under the layer alone. Atoms count as bonded within 1.22 times the sum of their covalent radii plus 0.1 Å, and hollows of different stacking aren't told apart. Wavenumbers are with the slab held still, so by the reduced mass the stretch of a bond to one of its atoms is too low, by up to about half where that atom is much the lighter. The layer is held still too, so the stretch of a heavy atom's bond to one of its light atoms can be several times too low. The layer's copies are spectators, and whatever the equation names is added to them. Every structure has that same count, which stay whole on the slab but are arranged anew, and its energy is taken against the layer alone, as its own search arranged it, which needn't be the lowest way. What is added can squeeze the spectators into the rest of a small cell, which can cost more than on a wide face at this coverage. Only a metal atom that is added, bare or in a complex, may bond to spectators, and not if one of its ligands is their like. Any other bond to one counts as another species, and so as another step. Whether such a layer would form, or last at a process's temperature, isn't tested here. Each reactant and product is at its lowest found, in a cell of its own with the whole layer. But Si2H6* was sought by landing the free molecule, so a lower form may lie behind a barrier. A path may pass through such a form, and the values still count from the given one.", "the_layer_alone_in_rev-vdW-DF2": {"copies_by_their_bonds": {"C to 1 Ru (×2); C to 1 Si": 2}}, "search": "The learned potential PET-MAD began 18 scans and 40 guesses with the bonds half made, tried tops in 64 further arrangements of the spectators, and refined the lowest. DFT tried 2 of its lowest paths, and a lower one may exist. Moves between sites, of the spectators too, are taken to be faster than the step.", "known_errors": ["Against 15 barriers of small molecules on Ru, Rh, Ir and NiAl, derived from measurements (three are those of functionals that match molecular beams, one of them RPBE), the mean absolute error was 0.41 eV (46% of the mean size) in rev-vdW-DF2, 0.50 (55%) in r²SCAN+rVV10, 0.35 (39%) in optB88-vdW and 0.16 (18%) in RPBE. On average rev-vdW-DF2 put the 7 from the gas 0.56 eV (77%) too low, the 5 splittings on the surface 0.29 eV (31%) too low and the 3 recombinations 0.28 eV (22%) too high. In rev-vdW-DF2, 29 differences between them of over 0.2 eV (0.87 on average) were 58% off, and 86% had the right sign. So rev-vdW-DF2 missed our pass mark (0.2 eV and 25%, with differences under 50% off and 85% right in sign). RPBE met it. Trends between faces are barely tested. No measured case had a halogen, a precursor or a large ligand, or was on Mo or a silicide.", "That check is of clean faces. Among spectators only two values were checked, water's binding among O on Ru and CO's barrier to burning among O on Rh (with 0.44 of a layer, against the measured 0.5), and the mean absolute error was 0.18 eV (20% of the mean size) in rev-vdW-DF2, 0.33 (37%) in r²SCAN+rVV10, 0.18 (21%) in optB88-vdW and 0.27 (30%) in RPBE. These are too few for a pass.", "A lower arrangement may exist. A fragment that is no step's reactant has seldom had such a start.", "Of 161 random states and tops on covered faces, a search twice as long from another seed found one lower by over 0.1 eV for 29 (18%), by 1.12 eV at most, and only a higher one for 25. It found one for 1 of the 2 that had none.", "In 14 random cases with no spin in the narrower cells, VASP's r²SCAN+rVV10 gave the saddles' heights over their two ends within 0.008 eV of this program's on average (1.0% of their mean size), and 0.04 eV at worst."], "outcome": "The top is a saddle that was converged on DFT's forces, with a negative curvature along its mode. DFT relaxations from its two sides gave the structures before and after it. Those could stop at 0.05 eV/Å, so either may be a shelf and no true minimum.", "top_above_the_reactants_eV": {"covered": {"rev-vdW-DF2": 0.52, "r²SCAN+rVV10": 0.59, "optB88-vdW": 0.53, "RPBE": 0.55, "range": "0.07 eV, 13% of their mean size (0.07 eV without RPBE)"}, "clean": {"rev-vdW-DF2": 0.52, "r²SCAN+rVV10": 0.6, "optB88-vdW": 0.53, "RPBE": 0.57}}, "top_above_the_free_molecule_eV": {"covered": {"rev-vdW-DF2": -2.14, "r²SCAN+rVV10": -2.32, "optB88-vdW": -1.92, "RPBE": -0.74, "range": "1.58 eV, 89% of their mean size (0.40 eV without RPBE)", "signs": "agree"}, "clean": {"rev-vdW-DF2": -2.32, "r²SCAN+rVV10": -2.54, "optB88-vdW": -2.01, "RPBE": -1.2}}, "top_above_the_products_eV": {"covered": {"rev-vdW-DF2": 0.69, "r²SCAN+rVV10": 0.7, "optB88-vdW": 0.76, "RPBE": 0.74, "range": "0.07 eV, 10% of their mean size (0.07 eV without RPBE)"}}, "reaction_energy_eV": {"covered": {"rev-vdW-DF2": -0.16, "r²SCAN+rVV10": -0.1, "optB88-vdW": -0.23, "RPBE": -0.19, "range": "0.13 eV, 76% of their mean size (0.13 eV without RPBE)", "signs": "agree"}}, "rise_of_the_top_from_the_clean_face_eV": {"rev-vdW-DF2": 0.18, "r²SCAN+rVV10": 0.21, "optB88-vdW": 0.09, "RPBE": 0.46, "range": "0.37 eV, 157% of their mean size (0.12 eV without RPBE)", "signs": "agree"}, "entrance": "PET-MAD pressed the molecule through the layer onto the slab and lifted it off in several ways, and DFT relaxed only the highest point of the lowest one or two, with the height of its centre held and springs that keep its bonds from stretching far, which can raise it. A point whose layer then moved by over 0.8 Å is passed over, so the easiest way in may be lower. It lay 5.1 Å from the slab, and at -0.20 eV against the free molecule in rev-vdW-DF2. So no clear barrier over the gas was seen, but the potential may hide one further in. The layer moved by up to 0.5 Å in that relaxation, so a point further in may lie higher.", "rates": {"about": "By transition-state theory, at kT/h over the highest in free energy of the top and the two sides, with no tunnelling, diffusion or count of equivalent paths. Where two fragments meet, a constant is per site, and is to be multiplied by both coverages. The adsorbate's atoms vibrate harmonically on a rigid slab, with imaginary modes and those under 50 cm⁻¹ raised to that, which understates the entropy of what is loosely bound. They leave out the layer's own vibrations and the entropy of its arrangements.", "°C": [200, 300, 400], "forward": {"rev-vdW-DF2_zero_point_change_to_the_top_eV": -0.08, "rev-vdW-DF2_prefactor_over_the_top_at_300_°C_per_s": "9.4e+12", "log10_rate_constant_per_s": {"rev-vdW-DF2": [8.2, 9.1, 9.7], "r²SCAN+rVV10": [7.4, 8.5, 9.2], "optB88-vdW": [8.1, 9.0, 9.7], "RPBE": [7.9, 8.8, 9.5], "range": [0.8, 0.6, 0.5], "range_without_RPBE": [0.8, 0.6, 0.5]}}, "backward": {"rev-vdW-DF2_zero_point_change_to_the_top_eV": -0.02, "rev-vdW-DF2_prefactor_over_the_top_at_300_°C_per_s": "4.5e+12", "log10_rate_constant_per_s": {"rev-vdW-DF2": [5.6, 6.8, 7.7], "r²SCAN+rVV10": [5.5, 6.7, 7.6], "optB88-vdW": [4.8, 6.2, 7.1], "RPBE": [5.0, 6.3, 7.3], "range": [0.8, 0.6, 0.6], "range_without_RPBE": [0.8, 0.6, 0.6]}}, "from_the_gas": {"about": "Of an ideal gas that is trapped at every collision, and then either leaves or takes this step, on 15 sites a nm². It assumes a free way to where the path begins, which may be a ready hole in the layer, so the real chance may be orders of magnitude lower.", "collisions_per_site_and_s_at_10_Pa": [10000.0, 9300.0, 8600.0], "log10_chance_per_collision_if_the_way_in_is_free": {"rev-vdW-DF2": [0.0, 0.0, 0.0], "r²SCAN+rVV10": [0.0, 0.0, 0.0], "optB88-vdW": [0.0, 0.0, 0.0], "RPBE": [0.0, 0.0, -0.1], "range": [0.0, 0.0, 0.1], "range_without_RPBE": [0.0, 0.0, 0.0]}}}, "in_rev-vdW-DF2": {"apart": {"Si2H6*": "Si to 2 Ru (×2); H to 1 Ru (×2)", "H*": "H to 1 Ru", "SiH3SiH2*": "Si to 2 Ru (×2); H to 1 Ru"}, "along_the_path": {"before": {"eV_against_the_top_on_the_structures_mesh": -0.49, "parting_Si1–H3_Å": 1.68, "bonded": "Si to 2 Ru (×2); H to 1 Ru (×2)"}, "top": {"eV_against_the_top_on_the_structures_mesh": 0.0, "parting_Si1–H3_Å": 3.19, "bonded": "Si to 2 Ru (×2); H to 1 Ru (×2)"}, "after": {"eV_against_the_top_on_the_structures_mesh": -0.58, "parting_Si1–H3_Å": 4.46, "bonded": "Si to 2 Ru (×2); H to 1 Ru (×2)"}}, "at_the_top": {"bonds_to_the_slab_Å": {"Si1–Ru(s)": [2.41, 2.43], "H3–Ru(s)": [1.72], "Si5–Ru(s)": [2.38, 2.54], "H7–Ru(s)": [1.71]}, "own_bonds_Å": {"Si1–H2": 1.51, "Si1–H4": 1.51, "Si1–Si5": 2.91, "Si5–H6": 1.5, "Si5–H7": 1.75, "Si5–H8": 1.5}, "bader_charge_e": 0.16, "bader_charges_e": {"Si1": 1.53, "H2": -0.65, "H3": -0.18, "H4": -0.65, "Si5": 1.83, "H6": -0.65, "H7": -0.42, "H8": -0.65}, "work_function_eV": {"the_layer_alone": 4.26, "with_it": 4.36}, "wavenumbers_cm-1": "517i 122 164 187 246 315 328 338 501 538 549 608 618 649 661 961 977 1000 1496 1621 2045 2053 2107 2119", "to_the_nearest_spectators_Å": ["H8–H(l) 2.12", "H6–H(l) 2.12"], "structure_Å": "Si1 0.00 0.00 1.66; H2 -0.93 0.71 2.61; H3 1.77 2.50 0.81; H4 0.98 -0.65 2.61; Si5 -1.68 -2.38 1.74; H6 -0.76 -3.10 2.68; H7 -2.68 -3.79 1.43; H8 -2.67 -1.75 2.68; Ru(s) 0.78 1.10 -0.34; Ru(s) -0.89 -1.26 -0.21; Ru(s) 2.45 3.47 -0.44; Ru(s) -2.57 -3.64 -0.27; H(l) -4.72 -1.73 2.18; H(l) -0.05 -5.03 2.18"}}, "doubts": ["Some of these results are doubtful; see the notes after them."], "notes_on_the_results": {"doubts": ["On PET-MAD 19 of 56 starts of Si2H6* broke up, so it may split where it reaches the slab, as most of those starts put it in a ready hole in the layer. Its state is only the lowest that stayed whole.", "On PET-MAD 32 of 40 starts of Si2H6* on the clean face broke up, so it may split as it lands. Its state is only the lowest that stayed whole.", "SiH3SiH2* is 0.55 eV higher in rev-vdW-DF2 in the lowest pose found with no bond past the usual limit."]}, "run_times": ["a search for a fragment's layers with the learned potential PET-MAD (124 atoms): 1,858 s on 16 vCPUs (AMD EPYC).", "anneals by molecular dynamics, and relaxations with a learned potential, and not DFT (84 atoms): 142 s on one shared H100.", "relaxations with a learned potential, and not DFT (84 atoms): 1 s on one shared H100.", "rev-vdW-DF2 relaxation of a slab in our DFT code, 5 runs (84 atoms): 80 to 119 s each on 16 vCPUs (AMD EPYC).", "rev-vdW-DF2 single point on a slab in our DFT code, with a search for lower electronic states, 4 runs (84 to 92 atoms): 29 to 270 s each on 16 vCPUs (AMD EPYC, Intel Xeon).", "a search for a fragment's poses with the learned potential PET-MAD (72 atoms): 243 s on 16 vCPUs (AMD EPYC).", "a search for a step's saddles with the learned potential PET-MAD, 2 runs (72 to 92 atoms): 737 to 1,437 s each on 16 vCPUs (AMD EPYC).", "a search for a fragment's poses among spectators with the learned potential PET-MAD (92 atoms): 828 s on 16 vCPUs (Intel Xeon).", "rev-vdW-DF2 search for a saddle and its ends in our DFT code, with the learned potential PET-MAD choosing the steps (92 atoms): 1,152 s on 16 vCPUs (Intel Xeon).", "r²SCAN+rVV10 single point on a slab in our DFT code, with a search for lower electronic states, 2 runs (84 to 92 atoms): 74 to 123 s each on 16 vCPUs (AMD EPYC, Intel Xeon).", "optB88-vdW single point on a slab in our DFT code, with a search for lower electronic states, 2 runs (84 to 92 atoms): 29 to 32 s each on 16 vCPUs (AMD EPYC).", "RPBE single point on a slab in our DFT code, with a search for lower electronic states, 2 runs (84 to 92 atoms): 23 to 25 s each on 16 vCPUs (AMD EPYC).", "rev-vdW-DF2 force constants of an adsorbate by finite differences in our DFT code, 2 runs (92 atoms): 184 to 329 s each on 16 vCPUs (AMD EPYC, Intel Xeon)."]}